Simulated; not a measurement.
{"formula": "Ba4SnAs4", "space_group": "P4_2/nmc", "property": "spin–orbit splittings at the band edges", "method": {"name": "r²SCAN with spin–orbit coupling", "program": "dft", "known_error": "In our tests on 11 semiconductors with no atom heavier than tellurium, r²SCAN's split-off energies were typically 5% under the measured ones (in Carrier and Wei, arXiv:cond-mat/0403409), while its gaps are usually too narrow, and its spin splittings have had only one test against measurement (Sakano et al., arXiv:1205.3005)."}, "notes": ["The bands, and so the gap, were made self-consistent with spin–orbit coupling, with no atom moved.", "The crystal has an inversion, which with time reversal keeps every level twofold, so no band's spins are split.", "Coordinates of k are in the reciprocal axes of the conventional cell."], "caution": "The crystal's structure or ground state is in some doubt; see the notes after the results.", "values": {"r²SCAN_gap_without_the_coupling_eV": 0.52, "r²SCAN_gap_with_the_coupling_eV": 0.48, "valence_top_at": "near k = (0, 0, 0.08)", "conduction_bottom_at": "near k = (0, 0, 0.08)", "valence_spin_splitting_meV": 0, "valence_spin_splitting_coefficient_α_eV_Å": 0, "conduction_spin_splitting_meV": 0, "conduction_spin_splitting_coefficient_α_eV_Å": 0}, "structure": {"origin_choice": 2, "cell": {"a": 9.484, "c": 7.001}, "sites": [["Ba", "8g", 0.25, 0.0196, 0.571], ["Sn", "2a", 0.75, 0.25, 0.75], ["As", "8g", 0.25, 0.5197, 0.041]], "relaxed_in": "r²SCAN+rVV10", "starting_structure": "a calculated one from the Alexandria database"}, "ground_state": {"method": "r²SCAN+rVV10", "program": "dft", "energy_above_hull_meV_per_atom": 24, "magnetic_order": "none"}, "notes_on_the_results": {"notes": ["Without the coupling, neither edge is a threefold level that lies clear of the other bands, so no split-off energy is given.", "The remaining notes are on the crystal's structure and ground state.", "The crystal lies 24 meV per atom above another structure of this formula, one built by analogy with a form of Ba₄GeAs₄, in space group P-43n.", "In r²SCAN+rVV10, a gap as narrow as this crystal's is often half the real one, or less."]}, "run_times": {"this_property": ["r²SCAN single point, 2 runs (18 atoms): 15 s (16 k-points) and 30 s (72 k-points) on 4 vCPUs (AMD EPYC).", "r²SCAN single point with band energies (18 atoms, 54 k-points, bands at 43 k-points): 20 s on 16 vCPUs (AMD EPYC).", "r²SCAN single point with band energies (18 atoms, 54 k-points, bands at 3 k-points): 28 s on 4 vCPUs (AMD EPYC).", "r²SCAN+SOC single point with band energies (18 atoms, 24 k-points, with a search for the band edges over many further k-points): 45 s on 16 vCPUs (AMD EPYC).", "Together these used 22 vCPU-minutes."]}}